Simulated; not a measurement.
{"formula": "Cu7O4(TeO4)2(SO4)2", "space_group": "P-1", "property": "orbital make-up of the electronic states", "method": {"name": "r²SCAN, with Löwdin's projections of the states", "program": "our DFT code", "known_error": "In our tests on 61 crystals, our DFT code and VASP agreed within 0.05 eV on a centre and 1 point on a share nine times in ten, but another choice of orbitals often changes a share by 10 to 60% of itself, and typically moves a centre by 0.1 eV, or by 0.3 for an early metal's d and 0.7 for a metal's p."}, "notes": ["Our DFT code projects the states on free atoms' orbitals, made orthogonal by Löwdin's method, and our own script averages over energy, so counts and shares are approximate.", "A shell's centre is the mean energy of the middle 80% of its filled states, over all its element's atoms, and its marks are the means around their 10% and 90% points. Its count includes its share of the bonds, so a formally empty shell has one too.", "What a shell has below the lowest energy that is counted, as in the 2s bands of N, O and F, is left out, so its count can be short.", "Energies are from the Fermi level, and states are counted down to −12 eV, or −17 for Te 5s. A shell may have gaps between its marks, so its centre is a mean and needn't be a level. Weight in a distant band can pull a mark far out, and the centre too.", "Densities of states are of both spins, and are converged to about 5%, except beside narrow peaks and in dips. Those at the Fermi level are averaged over about 0.1 eV, so beside a steep edge they take in its tail.", "The rest of the states lies in shells that aren't named, such as most elements' outer s, or in no orbital, as between the atoms. Most metals' empty p shells aren't projected on, so their neighbours' counts and shares take in part of that weight.", "These states are calculated without spin–orbit coupling, which would split Te 5p.", "The remaining notes are on the crystal's structure and ground state.", "Without a U, r²SCAN can turn an insulating oxide or halide with moments into a metal.", "r²SCAN can give a metal moments that are too large, or that the real one lacks, and can choose the wrong order."], "values": {"filled_shells": {"Cu 3d": {"electrons_per_atom": 9.0, "centre_eV": -3.11, "lower_mark_eV": -5.7, "upper_mark_eV": -1.2}, "Te 5s": {"electrons_per_atom": 1.4, "centre_eV": -9.08, "lower_mark_eV": -11.1, "upper_mark_eV": -2.0}, "Te 5p": {"electrons_per_atom": 1.8, "centre_eV": -4.93, "lower_mark_eV": -7.2, "upper_mark_eV": -1.5}, "S 3p": {"electrons_per_atom": 1.2, "centre_eV": -7.1, "lower_mark_eV": -8.4, "upper_mark_eV": -3.8}, "O 2p": {"electrons_per_atom": 4.9, "centre_eV": -3.72, "lower_mark_eV": -7.4, "upper_mark_eV": -1.1}}, "states_at_the_fermi_level_per_eV_per_atom": 0.19, "mean_states_per_eV_per_atom_in_ranges_from_the_fermi_level": {"−1.5 to 0 eV": 0.63, "−0.3 to 0 eV": 0.19, "0 to 0.3 eV": 0.11, "0 to 1.5 eV": 0.27}, "shares_at_the_fermi_level_percent": {"O 2p": 61, "Cu 3d": 32, "Te 5p": 2, "Te 5s": 1, "the rest": 4}, "states_at_the_fermi_level_per_eV_per_atom_of_its_element": {"Cu 3d": 0.27, "Te 5s": 0.019, "Te 5p": 0.06, "S 3p": 0.003, "O 2p": 0.18}}, "structure": {"cell": {"a": 6.985, "b": 7.512, "c": 7.712, "alpha": 79.11, "beta": 77.74, "gamma": 86.49}, "sites": [["Cu", "1a", 0, 0, 0], ["Cu", "1e", 0.5, 0.5, 0], ["Cu", "1f", 0.5, 0, 0.5], ["Cu", "2i", 0.123, 0.681, 0.1932], ["Cu", "2i", 0.2539, 0.0336, 0.2624], ["Te", "2i", 0.3736, 0.3099, 0.7546], ["S", "2i", 0.0962, 0.7042, 0.6614], ["O", "2i", 0.0053, 0.1347, 0.2617], ["O", "2i", 0.0179, 0.5363, 0.7863], ["O", "2i", 0.0667, 0.7114, 0.4802], ["O", "2i", 0.117, 0.1846, 0.8262], ["O", "2i", 0.2217, 0.913, 0.0853], ["O", "2i", 0.2957, 0.1324, 0.443], ["O", "2i", 0.3018, 0.7159, 0.6719], ["O", "2i", 0.3352, 0.3198, 0.0034], ["O", "2i", 0.3693, 0.5719, 0.2099], ["O", "2i", 0.5005, 0.074, 0.722]], "relaxed_in": "r²SCAN", "starting_structure": "a calculated one from the Materials Project"}, "ground_state": {"method": "r²SCAN", "program": "our DFT code", "energy_above_hull_meV_per_atom": 153, "magnetic_order": "ferromagnetic"}, "notes_on_the_results": {"notes": ["Within 1.5 eV of the Fermi level the density of states, per eV and atom and averaged over about 0.1 eV, is highest (1.21) at −1.20 eV. Within 1.5 eV of the Fermi level it is lowest (0.060) at +0.25 eV."]}, "run_times": {"this_property": ["Our DFT code, r²SCAN single point with density of states (31 atoms, 5×5×5 k-mesh, 810-point k-mesh for the density of states, spin-polarised): 5.4 min on 16 vCPUs (AMD EPYC)."]}}